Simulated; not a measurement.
{"formula": "Ni3GaAl2", "space_group": "P4/mmm", "property": "orbital make-up of the electronic states", "method": {"name": "r²SCAN, with Löwdin's projections of the states", "program": "our DFT code", "known_error": "In our tests on 61 crystals, our DFT code and VASP agreed within 0.05 eV on a centre and 1 point on a share nine times in ten, but another choice of orbitals often changes a share by 10 to 60% of itself, and typically moves a centre by 0.1 eV, or by 0.3 for an early metal's d and 0.7 for a metal's p."}, "notes": ["Our DFT code projects the states on free atoms' orbitals, made orthogonal by Löwdin's method, and our own script averages over energy, so counts and shares are approximate.", "A shell's centre is the mean energy of the middle 80% of its filled states, over all its element's atoms, and its marks are the means around their 10% and 90% points. Its count includes its share of the bonds, so a formally empty shell has one too.", "Energies are from the Fermi level, and states are counted down to −12 eV, or −17 for Ga 4s, Ga 4p and Al 3p. A shell may have gaps between its marks, so its centre is a mean and needn't be a level. Weight in a distant band can pull a mark far out, and the centre too.", "Densities of states are of both spins, and are converged to about 5%, except beside narrow peaks and in dips. Those at the Fermi level are averaged over about 0.1 eV, so beside a steep edge they take in its tail.", "The rest of the states lies in shells that aren't named, such as most elements' outer s, or in no orbital, as between the atoms. Most metals' empty p shells aren't projected on, so their neighbours' counts and shares take in part of that weight."], "structure": {"cell": {"a": 2.873, "c": 8.568}, "sites": [["Ni", "1a", 0, 0, 0], ["Ni", "2g", 0, 0, 0.3327], ["Ga", "1d", 0.5, 0.5, 0.5], ["Al", "2h", 0.5, 0.5, 0.166]], "relaxed_in": "r²SCAN", "starting_structure": "a calculated one from the Alexandria database"}, "values": {"filled_shells": {"Ni 3d": {"electrons_per_atom": 9.0, "centre_eV": -2.34, "lower_mark_eV": -4.0, "upper_mark_eV": -1.0}, "Ga 4s": {"electrons_per_atom": 1.1, "centre_eV": -7.91, "lower_mark_eV": -11.1, "upper_mark_eV": -4.4}, "Ga 4p": {"electrons_per_atom": 2.4, "centre_eV": -4.76, "lower_mark_eV": -9.2, "upper_mark_eV": -1.3}, "Al 3p": {"electrons_per_atom": 2.4, "centre_eV": -4.62, "lower_mark_eV": -8.7, "upper_mark_eV": -1.3}}, "states_at_the_fermi_level_per_eV_per_atom": 0.41, "mean_states_per_eV_per_atom_in_ranges_from_the_fermi_level": {"−1.5 to 0 eV": 0.51, "−0.3 to 0 eV": 0.47, "0 to 0.3 eV": 0.35, "0 to 1.5 eV": 0.25}, "shares_at_the_fermi_level_percent": {"Ni 3d": 59, "Al 3p": 19, "Ga 4p": 10, "Ga 4s": 2, "the rest": 10}, "states_at_the_fermi_level_per_eV_per_atom_of_its_element": {"Ni 3d": 0.48, "Ga 4s": 0.048, "Ga 4p": 0.25, "Al 3p": 0.23}}, "ground_state": {"method": "r²SCAN", "program": "our DFT code", "energy_above_hull_meV_per_atom": 10, "magnetic_order": "none"}, "notes_on_the_results": {"notes": ["Within 1.5 eV of the Fermi level the density of states, per eV and atom and averaged over about 0.1 eV, is highest (1.02) at −0.60 eV. It stays above half of that from −0.72 to −0.23 eV. Within 1.5 eV of the Fermi level it is lowest (0.15) at the upper end of that range."]}, "run_times": {"this_property": ["Our DFT code, r²SCAN single point with density of states (6 atoms, 576 k-points, 4,232-point k-mesh for the density of states): 27 s on 4 vCPUs (AMD EPYC)."]}}